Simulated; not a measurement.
{"formula": "Cu2SiSeS2", "space_group": "Imm2", "property": "Raman spectrum", "method": {"name": "harmonic modes at Γ, from force constants, Born charges and Raman tensors by perturbation theory in r²SCAN, with Placzek's formula for a powder's areas at 532 nm and 300 K, off resonance", "program": "The DFT code, with our own scripts for the modes, their symmetries and their areas", "known_error": "In our tests on 40 insulators, half of 110 measured Raman lines were met within 1.4%, and nine in ten within 7%."}, "notes": ["Strongest means of largest area. Widths aren't calculated, and a narrow line may stand taller.", "Only a few kinds of bond are examined in naming a mode's motion, so it may also stretch others.", "The remaining notes are on the crystal's structure and ground state.", "r²SCAN puts Cu's and Ag's filled d levels too high, so such a compound's gap is typically 0.6 to 1.1 eV too narrow, and can close."], "caution": "Some of these results are doubtful; see the notes after them.", "structure": {"cell": {"a": 3.745, "b": 11.056, "c": 5.371}, "sites": [["Cu", "4d", 0, 0.3252, 0], ["Si", "2a", 0, 0, 0.0602], ["Se", "2b", 0, 0.5, 0.2856], ["S", "4d", 0, 0.1631, 0.2632]], "relaxed_in": "r²SCAN", "starting_structure": "a calculated one, made by putting other elements into a structure from the Materials Project or the Crystallography Open Database and relaxing it with the learned potential PET-OMat"}, "values": {"lines_allowed_by_symmetry": 15, "strongest_line_cm-1": null, "strongest_line_percent_of_area": null, "strongest_line_efficiency_1e-9_per_cm_per_sr": null, "total_efficiency_1e-9_per_cm_per_sr": null, "lines": [{"frequency_cm-1": 72, "symmetry": "A2", "area_percent_of_strongest": null, "kinetic_energy_and_motion": "Cu 80%, S 20%"}, {"frequency_cm-1": 97, "symmetry": "B2", "area_percent_of_strongest": null, "kinetic_energy_and_motion": "Cu 79%"}, {"frequency_cm-1": 102, "symmetry": "B1", "area_percent_of_strongest": null, "kinetic_energy_and_motion": "Se 49%, Cu 34%"}, {"frequency_cm-1": 103, "symmetry": "A1", "area_percent_of_strongest": null, "kinetic_energy_and_motion": "Cu 91%"}, {"frequency_cm-1": 142, "symmetry": "A1", "area_percent_of_strongest": null, "kinetic_energy_and_motion": "Cu 51%, Se 39%"}, {"frequency_cm-1": 152, "symmetry": "B2", "area_percent_of_strongest": null, "kinetic_energy_and_motion": "Cu 51%, Se 44%"}, {"frequency_cm-1": 211, "symmetry": "B2", "area_percent_of_strongest": null, "kinetic_energy_and_motion": "S 30%, Se 29%, Cu 25%"}, {"frequency_cm-1": 269, "symmetry": "B1", "area_percent_of_strongest": null, "kinetic_energy_and_motion": "S 58%, Cu 19%"}, {"frequency_cm-1": 276, "symmetry": "B2", "area_percent_of_strongest": null, "kinetic_energy_and_motion": "S 93%"}, {"frequency_cm-1": 279, "symmetry": "A1", "area_percent_of_strongest": null, "kinetic_energy_and_motion": "S 61%, Se 22%"}, {"frequency_cm-1": 286, "symmetry": "B1", "area_percent_of_strongest": null, "kinetic_energy_and_motion": "Si 66%, S 16%"}, {"frequency_cm-1": 287, "symmetry": "A2", "area_percent_of_strongest": null, "kinetic_energy_and_motion": "S 80%, Cu 20%"}, {"frequency_cm-1": 315, "symmetry": "A1", "area_percent_of_strongest": null, "kinetic_energy_and_motion": "S 68%, Si 22%"}, {"frequency_cm-1": 493, "symmetry": "A1", "area_percent_of_strongest": null, "kinetic_energy_and_motion": "Si 56%, S 42%; stretches Si–S"}, {"frequency_cm-1": 542, "symmetry": "B2", "area_percent_of_strongest": null, "kinetic_energy_and_motion": "Si 61%, S 39%; stretches Si–S"}], "optical_modes_by_where_symmetry_allows_them": {"Raman": "2A2", "Raman and infrared": "5A1 + 3B1 + 5B2"}, "mean_electronic_permittivity": 8.69}, "ground_state": {"method": "r²SCAN", "program": "dft", "energy_above_hull_meV_per_atom": 5, "magnetic_order": "none"}, "notes_on_the_results": {"notes": ["In r²SCAN the least direct gap is only 0.57 eV, under our limit of 0.7 eV, below which a response of third order depends strongly on the gap, and may not be converged. So the lines' areas are unsettled, and nothing that rests on them counts as a value.", "By the unsettled areas, the line of largest area, at 493 cm⁻¹ and of symmetry A1, has an efficiency of 15237 × 10⁻⁹ per cm and steradian, and 48% of the area of all the transverse lines. Together, they have 31429 × 10⁻⁹ per cm and steradian.", "In the vibration at 493 cm⁻¹, with the largest move of an atom taken as 0.1 Å, the first-order changes of length include +0.11 Å for Si–S (2.11 Å long), −0.02 Å for Cu–S (2.27 to 2.28 Å long) and −0.07 Å for Si–Se (2.38 Å long).", "With a least direct gap of only 0.57 eV in r²SCAN, the Raman strengths are rough, and in our test a gap of 1.2 eV gave ZnO the wrong strongest line. They grow fast as a gap narrows, so any error in the gap shows in them, and a laser of 2.33 eV that is near the real gap, or above it, gives other strengths, by resonance.", "Polar modes are given at their transverse frequencies, with only the Raman area that is scattered within about 15 cm⁻¹ of those. Their longitudinal and oblique waves scatter at other frequencies, up to 571 cm⁻¹, and are left out of the lines, the total and the shares.", "A separate calculation of its harmonic spectrum, by frozen waves, found no imaginary mode at its own wavevectors."]}, "run_times": {"this_property": ["r²SCAN DFPT Γ-point phonons, permittivity and Born charges with their ground state (6 atoms, 320 k-points, further k-points of its own for the field's response): 2.4 min on 4 vCPUs (Intel Xeon 6975P-C).", "r²SCAN DFPT Raman tensors and χ⁽²⁾ with their ground state (6 atoms, 72 k-points, 576-point k-mesh for the density and further k-points of its own for the field's response): 6.2 min on 16 vCPUs (AMD EPYC).", "Together these used 1.8 vCPU-hours."]}}